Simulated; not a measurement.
{"formula": "BaInGa", "space_group": "P4/nmm", "property": "electric field gradients and quadrupole couplings", "method": {"name": "r²SCAN", "program": "dft", "known_error": "In our tests on 74 crystals, 83 quadrupole couplings of various elements lay typically 10% from the measured ones, and within 25% four times in five, though small ones can be far off."}, "notes": ["The gradients are for atoms at rest. Vzz is the tensor's principal value of largest size. A coupling is the size of eQVzz/h, for the isotope's tabulated quadrupole moment Q (Stone, IAEA, INDC(NDS)-0833, 2021).", "Spin–orbit coupling is left out, which can move the gradients at and beside In. In our tests it moved some heavy elements' by next to nothing, and Bi's in Bi₂Se₃ by over half."], "caution": "Some of these results are doubtful; see the notes after them.", "structure": {"origin_choice": 2, "cell": {"a": 4.749, "c": 8.186}, "sites": [["Ba", "2c", 0.25, 0.25, 0.3234], ["In", "2a", 0.75, 0.25, 0], ["Ga", "2c", 0.25, 0.25, 0.7868]], "relaxed_in": "r²SCAN", "starting_structure": "a calculated one from the Alexandria database"}, "values": {"sites": {"Ba": {"Vzz_1e21_V_per_m2": 1.23, "asymmetry": 0.0, "isotope": "137Ba", "quadrupole_coupling_size_MHz": 7.04, "highest_NQR_line_MHz": 3.52}, "In": {"Vzz_1e21_V_per_m2": -9.74, "asymmetry": 0.0, "isotope": "115In", "quadrupole_coupling_size_MHz": 182, "highest_NQR_line_MHz": 30.3}, "Ga": {"Vzz_1e21_V_per_m2": -0.66, "asymmetry": 0.0, "Vzz_axis": "along c", "isotope": "69Ga", "quadrupole_coupling_size_MHz": 2.73, "highest_NQR_line_MHz": 1.37}}}, "ground_state": {"method": "r²SCAN", "program": "dft", "energy_above_hull_meV_per_atom": 76, "magnetic_order": "none"}, "notes_on_the_results": {"notes": ["At Ga, a coarser mesh of k-points changes the gradient by 12%.", "By Löwdin's projections, Ga's p orbital along the axis of Vzz holds 0.81 electrons, and the two across it 0.71 each on average. These counts move charge from anions to cations, so they compare only between sites with like neighbours, and to about 0.03 electron. In our tests an imbalance of under 0.2 electron followed the gradient poorly.", "At Ba and In, a coarser mesh of k-points may change the gradient by up to a quarter, or by 0.04 × 10²¹ V/m² where it is small.", "The remaining notes are on the crystal's structure and ground state.", "Another structure of this formula, one from the Materials Project in space group C2/m, lies 42 meV per atom below the crystal."]}, "run_times": {"this_property": ["r²SCAN single point with electric field gradients (6 atoms, 2,016 k-points): 11 s on 16 vCPUs (AMD EPYC).", "r²SCAN single point with electric field gradients (6 atoms, 980 k-points): 24 s on 4 vCPUs (Intel Xeon).", "r²SCAN single point (6 atoms, 486 k-points): 21 s on 4 vCPUs (Intel Xeon).", "Together these used 5.9 vCPU-minutes."]}}